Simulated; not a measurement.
{"formula": "ScIr2Sn2", "space_group": "Pmmn", "property": "Bader charges", "method": {"name": "r²SCAN, with Bader's analysis of the density", "program": "our DFT code", "known_error": "In our tests on over 100 crystals, our DFT code's and VASP's mean charges of an element differed by 0.01 e in the median, and by about 0.3 e at most, in perchlorates, where our DFT code's match a calculation with all the electrons."}, "notes": ["Sites are numbered by element in the order of the structure's list, and are given only where an element's atoms differ by 0.05 e or more.", "A Bader charge is not an oxidation state: in a salt it's usually smaller, and in an alloy it also counts how the atoms share the space.", "Our own script averages the atoms' charges, and gives any maximum of the density on a bond between two like atoms of a non-metal or metalloid to those atoms.", "Electrons between the atoms, as in an electride, count as an atom's unless the density has a maximum there.", "The values leave out spin–orbit coupling."], "structure": {"origin_choice": 2, "cell": {"a": 4.353, "b": 4.493, "c": 9.871}, "sites": [["Sc", "2a", 0.25, 0.25, 0.1755], ["Ir", "2b", 0.25, 0.75, 0.3348], ["Ir", "2b", 0.25, 0.75, 0.9969], ["Sn", "2a", 0.25, 0.25, 0.4929], ["Sn", "2a", 0.25, 0.25, 0.827]], "relaxed_in": "r²SCAN", "starting_structure": "a calculated one from the Alexandria database"}, "values": {"mean_charges_e": {"Sc": 1.63, "Ir": -1.42, "Sn": 0.6}, "charges_of_unlike_sites_e": {"Ir1": -1.57, "Ir2": -1.26}, "mean_basin_volumes_Å3": {"Sc": 10.3, "Ir": 23.7, "Sn": 19.4}}, "ground_state": {"method": "r²SCAN", "program": "our DFT code", "energy_above_hull_meV_per_atom": 24, "magnetic_order": "none"}, "run_times": {"this_property": ["Our DFT code, r²SCAN single point with Bader charges (10 atoms, 486 k-points): 44 s on 4 vCPUs (AMD EPYC)."]}}